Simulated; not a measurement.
{"title": "On NiCl₂(10-14), one Ni atom takes 1 OCH₃ in exchange for the surface's halide", "sort": "ligand exchange", "process": "A model of a step in thermal atomic layer etching. Materials and reagents are varied systematically, so this pair needn't be a known or workable etch.", "surface": "NiCl₂(10-14). The reacting atom is one of the top Ni atoms, chosen for its low coordination. It starts with 5 Cl as neighbours, of which no Cl is terminal.", "notation": "Each energy is that of its equation's right side less the left, so it's negative where energy is released. What isn't in square brackets is a gas.", "series": [{"series": "On chlorides, heavier halides and chlorinated surfaces, a metal atom takes 1 OCH₃ in exchange for the surface's halide", "what_changes": "the surface", "here": "NiCl₂(10-14)"}, {"series": "On the (10-14) face of a dichloride of the CdCl₂ type, a metal atom takes 1 OCH₃ in exchange for the surface's halide", "what_changes": "the compound", "here": "NiCl₂"}, {"series": "On NiCl₂(10-14), one Ni atom takes 1 of an anionic ligand in exchange for the surface's halide", "what_changes": "the ligand", "here": "OCH₃"}, {"series": "On NiCl₂(10-14), one Ni atom takes one OCH₃ after another", "what_changes": "their number", "here": 1}], "method": {"slab": "The slab was cut from the crystal, at r²SCAN+rVV10's lattice, as a stoichiometric and nonpolar one whose ending the learned potential PET-MAD chose. Both its sides were relaxed in r²SCAN+rVV10 before its lowest atoms were held. Its ions start in high spin, all parallel. The searches for lower electronic states keep that order, and no Hubbard U is used. For this record DFT relaxed all but the 18 held atoms of the slab's 72 (Ni₂₄Cl₄₈), in a periodic cell of 12.48 by 12.48 Å at 112° (1.44 nm²) that is 27.5 Å high.", "dft": "Plane-wave PAW DFT in our DFT code, with a cutoff of 570 eV (around which the plane waves fade out), the Γ point alone, Gaussian smearing of 0.02 eV and a dipole correction. Each gas is one molecule in a box, at the same cutoff. Structures were converged on r²SCAN+rVV10's own forces, to 0.03 eV/Å unless a doubt says otherwise, by our optimiser, in which a learned potential only chooses the next point. Each energy is then a single point with a search for lower electronic states, magnetic ones included. The values in HSE06-D3(BJ), rev-vdW-DF2, RPBE and ωB97M-V are such single points on r²SCAN+rVV10's structures, and not those methods' own minima or saddles. RPBE has no dispersion term, so can put a state that dispersion binds, as it does a large adsorbed molecule, far too high.", "search": "Each changed surface was searched with the potential PET-MAD-S 1.6, learned from r²SCAN without spin, with D3(BJ) added, in 144 to 480 relaxations from random starts, short hot dynamics, ligands placed anew and hops of anions. That potential was shown Mg in place of Ni, and Zn for the reacting atom. The lowest forms were then annealed and ranked again by a second learned potential, for further starts. Only forms in which every ligand is whole and bonded to the reacting atom, and no other metal atom has moved by over 1.6 Å, were counted. Those counts include a deeper search, from new starts and with more moves of anions, for the surface without its Ni atom and 2 Cl. The vacancy was also searched without the limit on moves, which gained 0.1 eV at most. Molecules' shapes and spins were searched with the learned potential OrbMol-v2. DFT relaxed the lowest one or few of each, and its own lowest is given. A lower form may exist.", "crystal": "The bulk crystal is NiCl₂ in the space group R-3m, relaxed in r²SCAN+rVV10, with a 7×7×7 mesh of k-points. It starts as a ferromagnet, and its largest moment in μB ends at 1.7 in HSE06-D3(BJ), 1.5 in RPBE, 1.4 in rev-vdW-DF2, 1.6 in r²SCAN+rVV10 and 1.7 in ωB97M-V."}, "known_errors": ["This sort missed our check against the temperatures at which chlorosilanes and TiCl₄ begin to etch fluoride powders, which tests only an order. Over 17 cases, the energy of an atom's whole removal from one flat face in r²SCAN+rVV10 put 28 of 38 like pairs (74%) in the measured order, where the mark was 75% and chance gives 50%. Those cases rest on seven slabs, and no other ligand or sort of surface was tested.", "A search with twice the effort and another seed led DFT to a form of one of the changed surfaces over 0.1 eV lower in 11 of 46 repeated cases (by up to 1.33 eV). Those repeats were made without any deeper search. On halides, slabs with 1.5 to 2.1 times the atoms changed 12 cases' energies by 0.076 eV on average (2.1% of their mean size), and by at most 0.22. VASP, on the same structures and where it found the same total moments, changed 26 cases' energies by 0.035 eV on average (1.3% of their mean size), and by at most 0.18. A finer k-mesh changed 24 cases' energies by 0.007 eV on average (0.2% of their mean size), and by at most 0.08.", "With two or more ligands on the atom, one search alone can miss a far lower form. ", "Molecules and crystals passed our check of the changes between like cases, against measured or tabulated enthalpies, which include the vibrations that these energies lack. r²SCAN+rVV10's mean errors, with their shares of the enthalpies' mean size, were 0.17 eV (5%) for 19 sublimations of halides, 0.10 eV (9%) for 13 gaseous dimers and adducts, 0.31 eV (33%) for 9 gas reactions that each exchange two to four F for Cl (half of it from InF₃ alone) and 0.33 eV (35%) for 4 reactions that form gaseous acetylacetonates. In the first two groups its values mostly lie above the enthalpies. On r²SCAN+rVV10's structures the four shares were 4, 8, 50 and 52% in HSE06-D3(BJ); 11, 10, 39 and 46% in rev-vdW-DF2; 43, 42, 41 and 53% in RPBE; 4, 5, 35 and 24% in ωB97M-V.", "Energies are electronic ones, extrapolated to no smearing, with no zero-point, thermal or entropy terms and no spin–orbit coupling. They hold for this slab and coverage, and the slab's size wasn't varied for this case.", "These are differences between minima. No barrier was calculated, nor any decomposition of the ligands, and each gas is the one written molecule, though some would condense or form larger ones."], "values": [{"quantity": "energy to take up the last ligand from its acid", "definition": "[the starting surface] + CH₃OH → [the surface with 1 OCH₃ on its Ni atom and 1 Cl fewer] + HCl", "eV": {"r²SCAN+rVV10": 0.31, "HSE06-D3(BJ)": 0.45, "rev-vdW-DF2": 0.38, "RPBE": 0.63, "ωB97M-V": 0.29}, "agreement": "The 4 methods with dispersion agree on the sign, and span 0.16 eV, or 52% of r²SCAN+rVV10's value. RPBE, without dispersion, has the same sign as r²SCAN+rVV10."}, {"quantity": "energy for the atom to leave with its ligands", "definition": "[the surface with 1 OCH₃ on its Ni atom and 1 Cl fewer] → [the surface without its Ni atom and 2 Cl] + NiCl(OCH₃)", "eV": {"r²SCAN+rVV10": 3.72, "HSE06-D3(BJ)": 3.55, "rev-vdW-DF2": 2.8, "RPBE": 1.27, "ωB97M-V": 3.9}, "agreement": "The 4 methods with dispersion agree on the sign, and span 1.10 eV, or 30% of r²SCAN+rVV10's value. RPBE, without dispersion, has the same sign as r²SCAN+rVV10."}, {"quantity": "energy for the atom to leave as its plain halide", "definition": "[the starting surface] → [the surface without its Ni atom and 2 Cl] + NiCl₂", "eV": {"r²SCAN+rVV10": 3.42, "HSE06-D3(BJ)": 3.31, "rev-vdW-DF2": 2.75, "RPBE": 1.39, "ωB97M-V": 3.47}, "agreement": "The 4 methods with dispersion agree on the sign, and span 0.72 eV, or 21% of r²SCAN+rVV10's value. RPBE, without dispersion, has the same sign as r²SCAN+rVV10."}, {"quantity": "energy of the whole removal from this site", "definition": "[the starting surface] + CH₃OH → [the surface without its Ni atom and 2 Cl] + NiCl(OCH₃) + HCl", "eV": {"r²SCAN+rVV10": 4.04, "HSE06-D3(BJ)": 4.01, "rev-vdW-DF2": 3.18, "RPBE": 1.9, "ωB97M-V": 4.19}, "agreement": "The 4 methods with dispersion agree on the sign, and span 1.01 eV, or 25% of r²SCAN+rVV10's value. RPBE, without dispersion, has the same sign as r²SCAN+rVV10."}, {"quantity": "energy of the whole removal from the bulk crystal", "definition": "[one Ni atom's share of the bulk crystal] + CH₃OH → NiCl(OCH₃) + HCl", "eV": {"r²SCAN+rVV10": 3.23, "HSE06-D3(BJ)": 3.26, "rev-vdW-DF2": 2.46, "RPBE": 1.4, "ωB97M-V": 3.35}, "agreement": "The 4 methods with dispersion agree on the sign, and span 0.89 eV, or 28% of r²SCAN+rVV10's value. RPBE, without dispersion, has the same sign as r²SCAN+rVV10."}], "states": {"about": "All of these are r²SCAN+rVV10's, unless a key names another method. An atom's number is its place in the cell, and a bonded neighbour is any atom within about 1.3 times the sum of the covalent radii. Atoms' moments are Hirshfeld's. A slab's gap and edges are those of the whole thin slab at its k-points, surface states and underside included, so they aren't the material's own. Where a molecule has no bound empty level, its LUMO is a state of its box. The dipole is the whole cell's, and is positive where its positive end is on top. Numbers differ from state to state. Positions are those of the reacting atom, its ligands and their bonded neighbours, or of the atoms around a vacancy, with the vacuum along +z.", "each": [{"state": "the starting surface", "formula": "Ni₂₄Cl₄₈", "bonded_neighbours_Å": {"Ni23": "Cl61 2.30, Cl66 2.30, Cl48 2.32, Cl58 2.41, Cl57 2.41"}, "bonds_that_tie_it_to_the_surface_Å": {"Ni23": [2.3, 2.3, 2.32, 2.41, 2.41]}, "bader_charges_e": {"Ni23": 1.11}, "moments_muB": {"cell": 48.0, "Ni23": 1.62, "sizes on the other Ni": "1.59 to 1.62"}, "gap_eV": {"r²SCAN+rVV10": 1.77, "HSE06-D3(BJ)": 3.66}, "band_edges_from_the_vacuum_eV": {"r²SCAN+rVV10": {"highest_filled": -6.74, "lowest_empty": -4.97}, "HSE06-D3(BJ)": {"highest_filled": -7.54, "lowest_empty": -3.88}}, "dipole_e_Å": 0.0, "positions_Å": "Ni23 9.66 1.98 13.49; Cl48 9.74 2.10 11.17; Cl57 9.17 4.34 13.56; Cl58 12.03 2.41 13.56; Cl61 10.26 -0.20 13.86; Cl66 7.41 1.73 13.87"}, {"state": "the surface with 1 OCH₃ on its Ni atom and 1 Cl fewer", "formula": "Ni₂₄CH₃OCl₄₇", "other_starts_relaxed_by_dft_lie_higher_by_eV": [0.0, 0.0, 0.0, 0.18], "bonded_neighbours_Å": {"Ni23": "O72 2.09, Cl65 2.28, Cl48 2.31, Cl60 2.34, Cl57 2.43"}, "bonds_that_tie_it_to_the_surface_Å": {"Ni23": [2.28, 2.31, 2.34, 2.43]}, "ligands'_bonds_to_metal_atoms_Å": ["OCH₃: O72–Ni16 2.05, O72–Ni22 2.09, O72–Ni23 2.09"], "rise_from_its_starting_place_Å": -0.1, "bader_charges_e": {"Ni23": 1.15, "O72": -1.16, "sum over the ligands": -0.59}, "moments_muB": {"cell": 48.0, "Ni23": 1.63, "O72": 0.18, "sizes on the other Ni": "1.59 to 1.63"}, "gap_eV": {"r²SCAN+rVV10": 1.71, "HSE06-D3(BJ)": 3.61}, "band_edges_from_the_vacuum_eV": {"r²SCAN+rVV10": {"highest_filled": -6.6, "lowest_empty": -4.89}, "HSE06-D3(BJ)": {"highest_filled": -7.42, "lowest_empty": -3.81}}, "dipole_e_Å": 0.11, "positions_Å": "Ni16 9.18 4.35 11.16; Ni22 6.88 3.87 13.38; Ni23 9.58 2.04 13.38; Cl48 9.73 2.03 11.08; Cl57 11.97 2.49 13.53; Cl60 10.27 -0.14 13.88; Cl65 7.38 1.70 13.89; O72 8.95 4.01 13.16; C73 9.56 4.93 14.09; H74 10.64 4.94 13.93; H75 9.17 5.93 13.94; H76 9.35 4.60 15.11"}, {"state": "CH₃OH", "formula": "CH₄O", "bonded_neighbours_Å": {"H1": "O2 0.96"}, "bader_charges_e": {"H1": 0.56, "O2": -1.11}}, {"state": "HCl", "formula": "HCl", "bonded_neighbours_Å": {"H1": "Cl2 1.28"}, "bader_charges_e": {"H1": 0.29, "Cl2": -0.29}}, {"state": "the surface without its Ni atom and 2 Cl", "formula": "Ni₂₃Cl₄₆", "other_starts_relaxed_by_dft_lie_higher_by_eV": [0.0, 1.11], "bonded_neighbours_Å": {"Cl47": "Ni19 2.32, Ni16 2.32", "Cl57": "Ni23 2.20, Ni19 2.41", "Cl56": "Ni22 2.20, Ni16 2.41", "Ni23": "Cl57 2.20, Cl59 2.24, Cl60 2.29, Cl58 2.30", "Ni22": "Cl56 2.20, Cl63 2.24, Cl54 2.29, Cl45 2.29", "Cl59": "Ni23 2.24, Ni17 2.34", "Ni21": "Cl52 2.36, Cl53 2.37, Cl55 2.38, Cl58 2.40, Cl33 2.40, Cl60 2.44", "Ni17": "Cl61 2.29, Cl33 2.32, Cl59 2.34, Cl48 2.39, Cl60 2.41"}, "moments_muB": {"cell": 46.0, "sizes on the other Ni": "1.59 to 1.64"}, "gap_eV": {"r²SCAN+rVV10": 1.41, "HSE06-D3(BJ)": 3.27}, "dipole_e_Å": 0.2, "positions_Å": "Ni17 15.47 -1.84 13.50; Ni21 15.00 0.59 11.11; Ni22 6.77 4.25 13.47; Ni23 12.85 0.17 13.47; Cl47 9.73 2.09 11.12; Cl56 8.97 4.28 13.61; Cl57 12.05 2.21 13.61; Cl59 13.18 -2.00 13.97"}, {"state": "NiCl(OCH₃)", "formula": "NiCH₃OCl", "other_starts_relaxed_by_dft_lie_higher_by_eV": [0.57], "bonded_neighbours_Å": {"Ni1": "O3 1.69, Cl2 2.04"}, "bader_charges_e": {"Ni1": 0.99, "Cl2": -0.55, "O3": -1.1}, "moments_muB": {"molecule": 2.0, "Ni1": 1.44, "O3": 0.31, "Cl2": 0.18}, "homo_lumo_gap_eV": {"r²SCAN+rVV10": 2.1, "HSE06-D3(BJ)": 4.24}, "positions_Å": "Ni1 9.07 7.41 9.03; Cl2 10.60 6.44 9.96; O3 7.88 8.16 8.09; C4 7.33 8.50 6.86; H5 7.95 8.13 6.03; H6 6.33 8.08 6.76; H7 7.26 9.59 6.78"}, {"state": "NiCl₂", "formula": "NiCl₂", "bonded_neighbours_Å": {"Ni1": "Cl3 2.04, Cl2 2.04"}, "bader_charges_e": {"Ni1": 0.99, "Cl3": -0.49}, "moments_muB": {"molecule": 2.0, "Ni1": 1.55, "Cl2": 0.22, "Cl3": 0.22}}]}, "run_times": ["r²SCAN+rVV10 relaxation in our DFT code, with the learned potential PET-MAD choosing the steps, 13 runs (69 to 76 atoms): 149 to 1,014 s each on 16 vCPUs (AMD EPYC, Intel Xeon).", "r²SCAN+rVV10 single point in our DFT code, with a search for lower electronic states, 12 runs (69 to 76 atoms): 85 to 368 s each on 16 vCPUs (AMD EPYC, Intel Xeon).", "search for low forms with the learned potential PET-MAD and D3(BJ), 3 runs (69 to 76 atoms): 645 to 751 s each on 16 vCPUs (AMD EPYC, Intel Xeon).", "search for low forms with the learned potential PET-MAD and D3(BJ), 3 runs (69 to 72 atoms): 618 to 865 s each on 32 vCPUs (AMD EPYC, Intel Xeon).", "rev-vdW-DF2 single point in our DFT code, with a search for lower electronic states, 4 runs (69 to 76 atoms): 80 to 119 s each on 16 vCPUs (AMD EPYC).", "RPBE single point in our DFT code, with a search for lower electronic states, 4 runs (69 to 76 atoms): 42 to 66 s each on 16 vCPUs (AMD EPYC).", "HSE06-D3(BJ) single point in our DFT code, with a search for lower electronic states, 3 runs (69 to 72 atoms): 21 to 25 s each on one H200.", "ωB97M-V single point in our DFT code, with a search for lower electronic states, 3 runs (69 to 72 atoms): 49 to 63 s each on one H200.", "anneals by molecular dynamics, and relaxations with a learned potential, and not DFT, 3 runs (69 to 76 atoms): 102 to 121 s each on one shared H100.", "HSE06-D3(BJ) single point in our DFT code, with a search for lower electronic states (76 atoms): 460 s on 16 vCPUs (AMD EPYC).", "ωB97M-V single point in our DFT code, with a search for lower electronic states (76 atoms): 3,563 s on 16 vCPUs (Intel Xeon).", "search for a molecule's low forms with the learned potential OrbMol-v2, 4 runs (2 to 7 atoms): 9 to 22 s each on 8 vCPUs (AMD EPYC, Intel Xeon).", "r²SCAN+rVV10 relaxation of a molecule in our DFT code, with the learned potential OrbMol-v2 choosing the steps, 5 runs (2 to 7 atoms): 13 to 153 s each on 16 vCPUs (AMD EPYC).", "r²SCAN+rVV10 single point of a molecule in our DFT code, with a search for lower electronic states, 5 runs (2 to 7 atoms): 37 to 707 s each on 8 vCPUs (AMD EPYC, Intel Xeon).", "rev-vdW-DF2 single point of a molecule in our DFT code, with a search for lower electronic states, 4 runs (2 to 7 atoms): 20 to 118 s each on 8 vCPUs (AMD EPYC, Intel Xeon).", "RPBE single point of a molecule in our DFT code, with a search for lower electronic states, 4 runs (2 to 7 atoms): 9 to 93 s each on 8 vCPUs (AMD EPYC, Intel Xeon).", "HSE06-D3(BJ) single point of a molecule in our DFT code, with a search for lower electronic states, 2 runs (2 to 6 atoms): 17 to 24 s each on 8 vCPUs (AMD EPYC).", "ωB97M-V single point of a molecule in our DFT code, with a search for lower electronic states, 2 runs (2 to 6 atoms): 60 to 80 s each on 8 vCPUs (AMD EPYC).", "HSE06-D3(BJ) single point of a molecule in our DFT code, with a search for lower electronic states (7 atoms): 79 s on 16 vCPUs (Intel Xeon).", "ωB97M-V single point of a molecule in our DFT code, with a search for lower electronic states (7 atoms): 826 s on 16 vCPUs (Intel Xeon).", "HSE06-D3(BJ) single point of a molecule in our DFT code, with a search for lower electronic states (3 atoms): 13 s on one H200.", "ωB97M-V single point of a molecule in our DFT code, with a search for lower electronic states (3 atoms): 22 s on one H200.", "r²SCAN+rVV10 single point of the bulk crystal in our DFT code, with a search for lower electronic states (3 atoms): 4 s on 16 vCPUs (AMD EPYC).", "rev-vdW-DF2 single point of the bulk crystal in our DFT code, with a search for lower electronic states (3 atoms): 5 s on 16 vCPUs (AMD EPYC).", "RPBE single point of the bulk crystal in our DFT code, with a search for lower electronic states (3 atoms): 4 s on 16 vCPUs (AMD EPYC).", "HSE06-D3(BJ) single point of the bulk crystal in our DFT code, with a search for lower electronic states (3 atoms): 46 s on 16 vCPUs (AMD EPYC).", "ωB97M-V single point of the bulk crystal in our DFT code, with a search for lower electronic states (3 atoms): 14 s on one H200."]}